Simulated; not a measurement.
{"formula": "CoPtRuO6", "space_group": "P-31c", "property": "relaxed structure and formation energy", "method": {"name": "r²SCAN+U (U = 2.3 eV on Co)", "program": "our DFT code", "known_error": "On oxides and halides with a U in our tests, it missed measured formation enthalpies by 0.03 eV per atom and volumes by 1% on average. Its competing phases and elements may have used one too. Put on one zero, their energies agreed within 0.13 meV per atom in nine of ten, but about one magnetic run in fifty ended in another state."}, "notes": ["A learned potential took the relaxation's first steps, and DFT finished it. No distortion of lower symmetry was looked for, except any that an order of spins or orbitals brings, so the crystal may be unstable against one.", "The values with spin–orbit coupling rest on a further run, with no atom moved and the spins started along c. All the others leave it out. In our tests on six compounds, our DFT code and VASP differed by 0.01 eV per atom on average in the coupling's effect on the formation energy.", "The hull is built from a list of measured and predicted phases of these elements, in the same method. Most of those were relaxed by a learned potential and then loosely by DFT, which in a few left the potential's cell as it was.", "The energies of the metals with a U, and of O₂, F₂ and Cl₂, each have a shift that is fitted to measured formation enthalpies.", "The states at the Fermi level are averaged over about 0.1 eV.", "Our list of phases has no other structure of this formula, so none was compared.", "The magnetic orders were compared without spin–orbit coupling, which is strong on Ru, and can change which is lowest.", "r²SCAN+U can choose the wrong magnetic order, or give one to a crystal that really has none."], "caution": "Some of these results are doubtful; see the notes after them.", "structure": {"cell": {"a": 5.077, "c": 8.609}, "sites": [["Co", "2b", 0, 0, 0], ["Pt", "2c", "1/3", "2/3", 0.25], ["Ru", "2d", "2/3", "1/3", 0.25], ["O", "12i", 0.006, 0.3506, 0.6274]], "relaxed_in": "r²SCAN+U (U = 2.3 eV on Co)", "before_relaxation": {"source": "a calculated one from the Alexandria database", "space_group": "P-31c", "cell": {"a": 5.122, "c": 8.776}, "sites": [["Co", "2b", 0, 0, 0], ["Pt", "2c", "1/3", "2/3", 0.25], ["Ru", "2d", "2/3", "1/3", 0.25], ["O", "12i", 0.0086, 0.3527, 0.627]]}}, "values": {"formation_energy_eV_per_atom": -0.942, "energy_above_hull_meV_per_atom": 88, "band_gap_eV": 0.0, "states_at_fermi_level_per_eV_per_atom": 0.48, "unenhanced_sommerfeld_coefficient_mJ_per_K2_per_mol_of_atoms": 1.14, "density_g_per_cm3": 7.8, "volume_Å3_per_atom": 10.68, "magnetic_order": "ferrimagnetic", "kind_of_order_is_decided_in_this_method": false, "net_moment_μB_per_formula_unit": 0.42, "formation_energy_with_spin_orbit_eV_per_atom": -0.956, "band_gap_with_spin_orbit_eV": 0.0, "states_at_fermi_level_with_spin_orbit_per_eV_per_atom": 0.56, "dimensions_of_bonding": 3, "is_polar": false, "nearest_neighbours_Å": {"Ru–O": 1.95, "Pt–O": 1.98, "Co–O": 2.08}, "neighbours": {"Co": "6 O at 2.08 Å [CoO₆ octahedron, angles 85 to 95°]", "Pt": "6 O at 1.98 Å [PtO₆ octahedron, angles 83 to 94°]", "Ru": "6 O at 1.95 Å [RuO₆ octahedron, angles 85 to 93°]", "O": "1 Ru at 1.95 Å, 1 Pt at 1.98 Å and 1 Co at 2.08 Å"}, "shortest_distances_of_other_pairs_Å": {"Pt–Ru": 2.93, "Co–Pt": 3.64, "Co–Ru": 3.64}, "lowest_mixture_of_other_formulas": [{"formula": "CoRu2O6", "space_group": "P4_2/mnm", "share_of_atoms": 0.5, "formation_energy_eV_per_atom": -1.24, "structure_is_by_analogy": true}, {"formula": "PtO2", "space_group": "Pnnm", "share_of_atoms": 0.333, "formation_energy_eV_per_atom": -0.724, "structure_is_from": "the Materials Project"}, {"formula": "Co3O4", "space_group": "Fd-3m", "share_of_atoms": 0.13, "formation_energy_eV_per_atom": -1.309, "structure_is_from": "the Materials Project"}, {"formula": "O2", "share_of_atoms": 0.037}], "energy_above_that_mixture_meV_per_atom": 88}, "notes_on_the_results": {"notes": ["Through its 6 O, Co shares corners with 6 Pt and 6 Ru. Through its 6 O, Pt shares edges with 3 Ru, and corners with 6 Co. Through its 6 O, Ru shares edges with 3 Pt, and corners with 6 Co.", "The formation energy is relative to Co's fitted energy, fcc Pt, hcp Ru and O₂'s fitted energy.", "The magnetic order is undecided, since the lowest states are too close to rank with confidence.", "Occupations of the d shells' natural orbitals, out of 1 for each spin, with U = 2.3 eV on Co: Co, majority 0.99 × 3, 0.95 × 2 and minority 0.98 × 2, 0.13 × 2, 0.06.", "The electrons with a U may settle in several states, and this is the lowest that a search found in this cell.", "The crystal comes out as a metal with its U, which suits insulators: a U favours moments, and an order of charges or orbitals that would open a gap can be missed."]}, "run_times": {"relaxation_and_ground_state": ["The learned potential PET-OMat, first guess at the structure, which DFT may not use (18 atoms): 14 s on 4 vCPUs (AMD EPYC).", "Our DFT code, r²SCAN+U single point (18 atoms, 75 k-points, spin-polarised): 32 s on 4 vCPUs (AMD EPYC).", "Our DFT code, r²SCAN+U search for the lowest filling of the orbitals, 2 runs (18 atoms, 18 k-points, spin-polarised, light settings): 18 to 79 s each on 4 vCPUs (AMD EPYC).", "Our DFT code, r²SCAN+U single point, 6 runs (18 atoms): from 14 s (48 k-points, spin-polarised, light settings) to 21 s (144 k-points, spin-polarised, light settings) on 4 vCPUs (AMD EPYC), summing to 1.7 min.", "Our DFT code, r²SCAN+U single point, 30 runs (spin-polarised): from 9 s (18 atoms, 196 k-points, light settings) to 1.9 min (36 atoms, 224 k-points) on 16 vCPUs (AMD EPYC), summing to 13 min.", "Our DFT code, r²SCAN+U relaxation, 5 runs (spin-polarised): from 24 s (18 atoms, 320 k-points, 6 steps) to 2.0 min (36 atoms, 90 k-points, 9 steps) on 16 vCPUs (AMD EPYC), summing to 5.0 min.", "Our DFT code, r²SCAN+U single point with band energies, 3 runs (18 atoms, 600 k-points, spin-polarised): from 21 s (bands at 24 k-points) to 32 s (bands at 151 k-points) on 16 vCPUs (AMD EPYC), summing to 74 s.", "Our DFT code, r²SCAN+U single point with density of states (18 atoms, 144 k-points, 1,152-point k-mesh for the density of states, spin-polarised): 19 s on 16 vCPUs (AMD EPYC).", "Our DFT code, r²SCAN+U+SOC single point with density of states (18 atoms, 144 k-points, 1,152-point k-mesh for the density of states): 3.9 min on 16 vCPUs (AMD EPYC).", "Together these used 6.6 vCPU-hours."]}}